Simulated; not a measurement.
{"formula": "Ni5Zn6", "space_group": "Immm", "property": "plasma frequency and Fermi velocity", "method": {"name": "r²SCAN", "program": "The DFT code and BoltzTraP2 26.3.1", "known_error": "In our tests on 28 metals, its plasma frequencies missed the measured ones by 13% in the median and were mostly too high, most of all in the magnets Fe and FeSn, at 1.7 and 2.6 times the measured."}, "notes": ["BoltzTraP2 interpolated the bands from 1734 irreducible k-points. The sums over the Fermi surface are at 300 K, without spin–orbit coupling. The plasma frequency is Drude's, unscreened. All electrons are taken to have one mean free path λ, which isn't calculated. Correlations that make electrons heavier are left out."], "values": {"plasma_frequency_eV": 4.89, "rms_fermi_velocity_1e5_m_per_s": 4.99, "resistivity_times_mean_free_path_1e-16_ohm_m2": 11.6, "lowest_plasma_frequency_eV": 4.31, "highest_plasma_frequency_eV": 5.46, "resistivity_times_mean_free_path_along_best_axis_1e-16_ohm_m2": 9.43, "resistivity_times_mean_free_path_along_worst_axis_1e-16_ohm_m2": 14.3}, "structure": {"cell": {"a": 4.024, "b": 5.58, "c": 12.017}, "sites": [["Ni", "2a", 0, 0, 0], ["Ni", "4i", 0, 0, 0.3235], ["Ni", "4j", 0.5, 0, 0.1614], ["Zn", "4h", 0, 0.2302, 0.5], ["Zn", "8l", 0, 0.2619, 0.1602]], "relaxed_in": "r²SCAN", "starting_structure": "a calculated one from the Alexandria database"}, "ground_state": {"method": "r²SCAN", "program": "dft", "energy_above_hull_meV_per_atom": 36, "magnetic_order": "none"}, "notes_on_the_results": {"notes": ["The plasma frequency is 5.46 eV along a, 4.83 along c and 4.31 along b, with a root mean square of 4.89. On their own k-mesh, these sums have 0.45 states per eV and atom at the Fermi level.", "The resistivity times λ is 9.43 × 10⁻¹⁶ Ω m² along a, 12.1 along c and 14.3 along b, with a harmonic mean of 11.6."]}, "run_times": {"this_property": ["r²SCAN single point with band energies, 8 runs (11 atoms, 320 k-points): from 7 s (bands at 98 k-points) to 40 s (bands at 320 k-points) on 16 vCPUs, summing to 3.0 min.", "BoltzTraP2, band interpolation and Boltzmann transport, 4 runs (11 atoms, 7 bands): from 8 s (645 irreducible k-points) to 19 s (1,734 irreducible k-points) on 4 vCPUs, summing to 47 s.", "Together these used 52 vCPU-minutes."]}}